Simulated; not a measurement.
{"fragment": "NbH3", "formula": "NbH3", "face": "NbSi₂(10-12)", "about": "Part of a network of reactions for the thermal atomic layer deposition of NbSi2 on itself. The slab was cut from the crystal at rev-vdW-DF2's lattice (a = 4.810, c = 6.607 Å), and is 7.6 Å thick, with its lowest 52% of atoms held and Si outermost. In rev-vdW-DF2 it had the lowest surface energy, by only 1 to 3%, of 24 endings of 6 low-index faces that aren't polar, each in its smallest cell, at chemical potentials midway between those of the film's equilibria with its two neighbouring solids. In rev-vdW-DF2's tests of this slab with Cl, CO and an adatom, a finer k-mesh than the energies' moved an energy of adsorption by up to 0.006 eV (0.5%), a wider cell (where the site was the same) by 0.01 eV (1.0%), and more held layers by 0.03 eV (2.5%), where the percentages are of those energies' mean size.", "method": "Plane-wave PAW DFT. rev-vdW-DF2 made the structures and vibrations, from starts that learned potentials proposed, and r²SCAN+rVV10, optB88-vdW and RPBE are single points on those structures. optB88-vdW is close kin to rev-vdW-DF2, so their agreement shows little, and RPBE has no dispersion, so it binds large fragments too weakly. A star marks what is adsorbed. Each fragment is alone in its cell on a clean face, where a film that grows is crowded and rough. Energies are electronic, with no zero-point energy unless they say so. The slab is Nb27Si60, with its lowest 45 atoms held, in a cell of 1.53 nm² by 22.5 Å, with a dipole correction. Its k-mesh is 2×2 shifted for structures and 3×3 shifted for energies, which are extrapolated from a Gaussian smearing of 0.2 eV. Each energy had a search for lower electronic states. rev-vdW-DF2's also tested for a magnet, and the other methods have spin only where it found one. Free molecules and solids were relaxed in rev-vdW-DF2 too, in cells and meshes of their own, and each method has one cutoff for them and the slab. Atoms count as bonded within 1.22 times the sum of their covalent radii plus 0.1 Å, and hollows of different stacking aren't told apart. Wavenumbers are with the slab held still, so by the reduced mass the stretch of a bond to one of its atoms is too low, by up to about half where that atom is much the lighter.", "search": "The learned potential PET-MAD relaxed 32 starts, which were made by docking it at random sites. It then tried 16 changes to the lowest. Another learned potential relaxed 96 more starts. DFT relaxed 6 of the proposed structures.", "known_errors": ["Against 9 binding energies of H, O and small molecules on Ru, Rh and Ir, derived from measurements, the mean absolute error was 0.33 eV (29% of the mean size) in rev-vdW-DF2, 0.49 (43%) in r²SCAN+rVV10, 0.33 (29%) in optB88-vdW and 0.29 (25%) in RPBE. In rev-vdW-DF2, all of them were too strong. RPBE's error is mostly that of NH₃ and two alkanes, which it binds too weakly or not at all. In rev-vdW-DF2, 7 differences between them of over 0.2 eV (0.61 on average) were 25% off, and 100% had the right sign. So rev-vdW-DF2 missed our pass mark (0.2 eV and 25%, with differences under 50% off and 85% right in sign). Trends between faces are barely tested. No measured case had a halogen, a precursor or a large ligand, or was on Mo or a compound.", "In all 26 whole reactions that were checked against tabulated enthalpies (of metal halides, carbonyls and RuO₄), all four methods put the way from the gaseous precursor to the film too far uphill, by a mean 1.6 to 1.9 eV a molecule (47% to 57% of the mean size). Their spread doesn't show this error, and how it's shared among the steps is unknown.", "A random 75 early fragments were searched again, about three times as hard and from another seed. In rev-vdW-DF2 that found a state over 0.1 eV lower (3% of a mean formation energy) in 6 of them, by at most 0.8 eV. The larger ones among them had had about 50 to 65 starts on PET-MAD, where later ones have 112."], "first_starts_that_became_something_else_on_PET-MAD": {"NbH2* + H*": 1}, "formation_energy_eV": {"reaction": "Nb(solid) + 1.5 H2(g) → NbH3*", "rev-vdW-DF2": -0.69, "r²SCAN+rVV10": -0.89, "optB88-vdW": -0.62, "RPBE": -0.29, "range": "0.60 eV, 96% of their mean size (0.27 eV without RPBE)", "signs": "agree"}, "in_rev-vdW-DF2": {"bonded": "Nb to 3 Nb and 3 Si; H to 1 Nb (×2); H to 2 Nb", "bonds_to_the_slab_Å": {"Nb1–Si(s)": [2.53, 2.54, 2.68], "Nb1–Nb(s)": [2.69, 2.92, 3.19], "H2–Nb(s)": [1.93], "H3–Nb(s)": [1.97, 2.03], "H4–Nb(s)": [2.0]}, "own_bonds_Å": {"Nb1–H2": 1.95, "Nb1–H3": 2.08, "Nb1–H4": 1.92}, "bader_charge_e": -0.34, "bader_charges_e": {"Nb1": 0.98, "H2": -0.41, "H3": -0.46, "H4": -0.44}, "work_function_eV": {"clean": 4.98, "with_it": 4.7}, "d_band_centre_of_the_bonded_atoms_when_clean_eV": 0.61, "largest_move_of_a_slab_atom_Å": 1.48, "wavenumbers_cm-1": "142 178 189 427 571 664 959 1012 1092 1226 1237 1293", "poses_and_their_eV_above_it_on_the_structures_mesh": [["Nb to 3 Nb and 3 Si; H to 1 Nb (×2); H to 2 Nb", 0.0], ["Nb to 3 Nb and 3 Si; H to 2 Nb; H to 1 Si; H to 1 Nb", 0.13], ["Nb to 2 Nb and 4 Si; H to 1 Nb (×2); H to 1 Si", 0.18], ["Nb to 2 Nb and 5 Si; H to 1 Nb; H to 1 Si (×2)", 0.33], ["Nb to 3 Nb and 5 Si; H to 1 Nb; H to 1 Si (×2)", 0.36]], "structure_Å": "Nb1 0.00 0.00 0.40; H2 1.12 1.57 0.73; H3 -0.55 1.87 -0.33; H4 1.68 -0.58 1.13; Si(s) 0.35 -0.66 -2.03; Nb(s) -2.05 -1.82 -1.23; Nb(s) 1.23 1.80 -1.18; Nb(s) 2.51 -1.09 -0.61; Si(s) -2.61 0.38 -0.05; Si(s) 0.14 -2.51 0.10; Nb(s) -1.86 2.88 -1.52"}, "notes_on_the_results": {"doubts": ["It moves an atom of the slab by 1.48 Å, so it doesn't simply lie on the face as that was cut."]}, "run_times": ["a search for a fragment's poses with the learned potential PET-MAD (91 atoms): 161 s on 16 vCPUs (AMD EPYC).", "relaxations with a learned potential, and not DFT (91 atoms): 22 s on one shared H100.", "rev-vdW-DF2 relaxation of a slab, 7 runs (87 to 91 atoms): 33 to 228 s each on 16 vCPUs (AMD EPYC, Intel Xeon).", "rev-vdW-DF2 single point on a slab, with a search for lower electronic states, 3 runs (87 to 91 atoms): 16 to 180 s each on 16 vCPUs (AMD EPYC).", "r²SCAN+rVV10 single point on a slab, with a search for lower electronic states, 2 runs (87 to 91 atoms): 113 to 126 s each on 16 vCPUs (AMD EPYC).", "optB88-vdW single point on a slab, with a search for lower electronic states, 2 runs (87 to 91 atoms): 36 to 39 s each on 16 vCPUs (AMD EPYC).", "RPBE single point on a slab, with a search for lower electronic states, 2 runs (87 to 91 atoms): 31 to 39 s each on 16 vCPUs (AMD EPYC).", "rev-vdW-DF2 force constants of an adsorbate by finite differences in the DFT code (91 atoms): 265 s on 16 vCPUs (AMD EPYC)."]}